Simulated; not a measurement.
{"material": "amorphous SiO₂/largely crystalline HfO₂ with an oxide layer of 50% V and 50% W", "family": "dipole layers between amorphous silica and largely crystalline hafnia", "design": {"dopant": "V", "codopant": "W", "share": 50}, "added_cations_1e14_per_cm2": {"V": 3.63, "W": 3.63}, "method": "Learned potentials made this structure. NEP89 quenched the two films, and PET-MAD relaxed them, and then, with every mass set to 25 u, melted the middle of the stack at 5000 K, held it at 3200 K for 4.5 ps, cooled it to 1400 K in 9 ps and then to 100 K, and relaxed it. r²SCAN at 500 eV (PAW, Γ point, dipole correction) then relaxed it for up to 12 steps, towards 0.12 eV/Å. Atoms tagged 0 stayed where the potentials put them, and those tagged 2 moved as one body. The undoped stacks' and crystalline oxides' values were calculated beforehand in the DFT code, with the same PAW files. A threshold shift is the vacuum step of a blank, which is the same stack with a layer of HfO₂, less this stack's. Each film's order is measured by the strongest Bragg peak of its outermost 12 cations, which is 1 in a perfect crystal. With only that many atoms, even a glass has a sizeable peak by chance. They are mostly atoms that are held during the melt, so either film can be less ordered nearer the layer. A cell counts only if a chain of bonds to oxygen joins the silica to the hafnia. By our own rule, a bond is within 1.25 times the sum of two covalent radii, or 3.1 Å for Ag, Cd, Hg, Tl, Pb, Bi and Po. This test wasn't applied to the blank's cells, or to those of the check against measurements.", "check_against_measurements": "This method missed its check: for six elements, differences between mean shifts were 0.32 V off, where 0.25 was allowed and predicting no change gives 0.44. That supports a large change's direction, and not its size. The other quantities are unchecked. No measured shift was compared for V. No measured shift was compared for W.", "limits": "There is no silicon channel, gate metal or fixed charge, and the layer was put at the interface by hand. The potentials have no explicit long-range electrostatics. PET-MAD's energies favour large dipoles more than r²SCAN's do, so it probably exaggerates differences between layers. The slab's free faces can set its gap. The melt's height is fixed by an assumed volume for each oxide, which the added thickness mostly repeats.", "zero_of_the_shifts": "The blank only adds HfO₂ to HfO₂, which should shift nothing, yet its vacuum step lies 0.26 ± 0.05 V from that of the stack with no layer, for an unknown cause. So the zero of these shifts is unsure by about that much, and those from the blank were mostly more negative than the measured ones. This layer's mean shift is negative from the blank and positive from the stack with no layer, so the calculation doesn't show which way it moves a threshold.", "threshold_shift_of_all_cells_V": {"mean": -0.227, "standard_error": 0.069, "cells": 107, "mean_from_the_stack_with_no_layer": 0.031}, "r2SCAN": {"vacuum_step_hafnia_less_silica_eV": -1.21, "slab_gap_eV": 2.061, "highest_filled_state_shares": {"O": 0.94, "Si": 0.0, "Hf": 0.04, "V": 0.01, "W": 0.0}, "lowest_empty_state_shares": {"O": 0.28, "Si": 0.0, "Hf": 0.01, "V": 0.68, "W": 0.03}, "threshold_shift_V": -0.612, "largest_force_left_eV_per_angstrom": 0.078, "dopants": {"V": {"effective_coordination_number": 3.98, "oxygen_bond_angstrom": 1.751, "share_of_its_oxygens_on_Si": 0.06, "share_of_its_oxygens_on_Hf": 0.65}, "W": {"effective_coordination_number": 3.85, "oxygen_bond_angstrom": 1.795, "share_of_its_oxygens_on_Si": 0.12, "share_of_its_oxygens_on_Hf": 0.31}}, "strongest_Bragg_peak_of_the_outermost": {"Hf": 1.0, "Si": 0.72}, "fewest_bonds_to_cut_to_part_the_films": 4, "Si_O_Si_bridges": 46, "oxygens_on_one_Si": 4, "O_O_bonds": 0}, "structure_from_the_learned_potentials": {"cell_angstrom": [10.5, 10.5, 30.0], "elements": "O O Si O O O O O O Si Si Si Si O O Si O Si O O O Si Si O O Si O O Si O O O O Si O Si Si O O Si O O O O O O O O Si O O O Si O O O O Si Si Si Si O Si Si O O O O O Si O O Hf O O Hf O Hf Hf O O O Hf Hf O O Hf O Hf O Hf O O O Hf O Hf O O O O O Hf O O O O O O O O O O O O O O O O Hf O O Hf Hf O O O Hf O O Hf Hf O O O Hf O O Hf Hf O Hf Hf Hf O O O O O O O O O O V O O V W V O O O W O O O O O W V W O O", "tags": "110010010100100011101110111010101001111001101001011001010110000100111010212121212121211122222212111112212222111211112111111211222211222212212122111111111111111111111111111111", "positions_angstrom": [[8.422, 6.282, 15.077], [4.268, 8.462, 9.715], [0.344, 5.976, 6.051], [9.718, 9.804, 5.24], [2.901, 2.39, 8.75], [4.152, 6.838, 7.738], [7.251, 0.693, 5.124], [8.262, 4.86, 11.767], [0.529, 8.757, 7.358], [6.749, 9.75, 11.229], [0.458, 9.596, 8.73], [3.5, 6.407, 6.311], [5.062, 5.339, 11.306], [6.832, 5.11, 6.601], [0.654, 3.058, 7.783], [5.507, 4.121, 6.469], [6.861, 10.163, 9.646], [9.384, 8.622, 11.051], [8.157, 5.441, 9.037], [6.113, 8.684, 7.744], [1.442, 0.471, 11.843], [4.319, 3.045, 9.239], [7.881, 5.869, 10.552], [4.323, 5.068, 5.854], [0.297, 8.613, 11.852], [1.632, 9.433, 11.392], [3.483, 4.065, 14.43], [5.189, 3.599, 7.977], [1.301, 2.061, 8.82], [5.562, 2.706, 5.597], [6.268, 6.035, 10.487], [8.28, 10.356, 7.327], [6.017, 0.41, 12.051], [6.818, 10.139, 8.01], [4.544, 0.043, 5.208], [0.883, 1.988, 11.826], [3.19, 2.642, 13.622], [5.815, 8.488, 11.676], [9.625, 9.236, 9.563], [5.759, 1.071, 5.761], [3.595, 9.379, 7.358], [4.032, 6.539, 11.656], [4.985, 1.81, 10.055], [9.48, 6.137, 6.981], [1.892, 2.898, 12.708], [8.721, 3.647, 7.331], [3.735, 7.748, 5.349], [1.682, 9.297, 9.766], [0.486, 8.895, 5.724], [0.818, 2.464, 10.3], [8.744, 7.172, 10.869], [1.92, 6.02, 6.529], [4.563, 8.34, 8.162], [6.83, 2.778, 11.573], [1.916, 9.595, 5.279], [4.276, 4.252, 10.371], [0.292, 7.362, 5.155], [4.291, 8.098, 11.279], [5.522, 1.847, 11.579], [8.717, 0.44, 5.856], [3.476, 9.358, 5.73], [0.119, 4.393, 5.572], [10.071, 3.192, 6.566], [7.221, 3.948, 12.619], [9.642, 1.796, 5.854], [0.574, 0.648, 8.354], [3.054, 8.906, 11.969], [9.901, 2.216, 12.45], [4.396, 2.323, 12.624], [8.234, 5.179, 7.468], [8.255, 9.528, 11.779], [5.866, 0.78, 7.357], [6.511, 5.933, 23.35], [8.413, 2.456, 19.589], [4.762, 7.047, 23.058], [6.618, 6.79, 19.457], [6.51, 4.56, 24.822], [2.872, 6.81, 19.215], [1.264, 3.27, 24.45], [4.726, 5.869, 19.302], [3.013, 4.561, 24.82], [6.352, 8.356, 20.794], [8.263, 8.52, 24.445], [4.743, 4.343, 20.722], [1.265, 9.775, 22.863], [4.365, 9.665, 16.106], [8.323, 4.107, 20.795], [7.664, 10.483, 19.009], [3.011, 5.933, 23.347], [3.012, 9.81, 24.822], [10.012, 0.687, 23.346], [10.012, 4.563, 24.822], [3.012, 2.12, 24.876], [6.512, 7.37, 24.874], [1.213, 9.513, 20.686], [1.264, 4.524, 22.866], [8.385, 0.066, 17.155], [10.007, 5.623, 21.242], [9.817, 1.293, 18.004], [6.476, 3.177, 20.985], [5.639, 1.885, 15.078], [8.26, 4.525, 22.867], [8.263, 3.269, 24.449], [9.993, 8.395, 21.091], [10.012, 2.122, 24.874], [3.011, 7.369, 24.872], [4.762, 1.798, 23.059], [10.012, 7.373, 24.873], [6.727, 1.829, 17.41], [3.014, 3.133, 20.972], [8.305, 7.989, 19.289], [8.261, 9.774, 22.862], [1.19, 2.85, 19.187], [9.916, 0.436, 20.953], [4.74, 0.404, 19.308], [3.031, 0.39, 21.236], [8.262, 7.049, 23.058], [3.111, 8.399, 20.468], [6.551, 5.659, 21.174], [6.447, 1.711, 19.531], [0.741, 7.6, 15.13], [6.527, 0.416, 21.235], [3.067, 1.681, 19.521], [6.512, 0.684, 23.349], [4.756, 2.937, 19.197], [1.241, 5.64, 19.294], [10.012, 9.813, 24.815], [1.263, 8.52, 24.446], [4.762, 9.771, 22.864], [1.264, 1.801, 23.059], [8.195, 9.478, 20.711], [1.309, 4.277, 20.785], [4.763, 4.522, 22.864], [6.513, 2.12, 24.875], [6.513, 9.811, 24.82], [4.763, 8.517, 24.448], [2.992, 5.679, 21.185], [8.262, 1.801, 23.058], [3.012, 0.684, 23.35], [9.98, 6.882, 19.638], [1.262, 7.05, 23.057], [4.748, 9.599, 20.785], [10.011, 5.935, 23.35], [4.763, 3.269, 24.448], [10.145, 3.1, 21.043], [2.925, 1.383, 14.633], [0.11, 3.21, 15.113], [3.159, 1.403, 17.352], [7.785, 3.325, 14.014], [5.819, 4.259, 16.024], [10.04, 6.622, 17.388], [1.322, 0.475, 19.369], [1.747, 9.848, 16.391], [5.776, 4.793, 12.699], [5.44, 8.382, 16.677], [4.792, 6.901, 15.63], [5.138, 8.236, 18.318], [10.294, 1.774, 19.557], [9.625, 2.064, 14.323], [3.06, 0.381, 16.08], [6.869, 6.593, 17.326], [2.444, 7.387, 17.265], [8.289, 4.07, 16.686], [8.429, 5.824, 16.712], [0.977, 8.202, 19.078], [6.894, 9.176, 16.448], [3.385, 4.904, 17.124], [8.241, 1.37, 15.528], [10.48, 0.592, 14.514], [4.318, 5.122, 15.716], [6.821, 2.587, 15.863], [0.834, 8.148, 16.724], [9.783, 9.21, 16.964], [8.319, 5.446, 19.23]]}, "structure_after_r2SCAN": {"cell_angstrom": [10.5, 10.5, 30.0], "elements": "O O Si O O O O O O Si Si Si Si O O Si O Si O O O Si Si O O Si O O Si O O O O Si O Si Si O O Si O O O O O O O O Si O O O Si O O O O Si Si Si Si O Si Si O O O O O Si O O Hf O O Hf O Hf Hf O O O Hf Hf O O Hf O Hf O Hf O O O Hf O Hf O O O O O Hf O O O O O O O O O O O O O O O O Hf O O Hf Hf O O O Hf O O Hf Hf O O O Hf O O Hf Hf O Hf Hf Hf O O O O O O O O O O V O O V W V O O O W O O O O O W V W O O", "tags": "110010010100100011101110111010101001111001101001011001010110000100111010212121212121211122222212111112212222111211112111111211222211222212212122111111111111111111111111111111", "positions_angstrom": [[8.193, 6.306, 14.979], [4.255, 8.496, 9.709], [0.344, 5.976, 6.051], [9.718, 9.804, 5.24], [2.878, 2.396, 8.776], [4.152, 6.838, 7.738], [7.251, 0.693, 5.124], [8.196, 4.91, 11.753], [0.529, 8.757, 7.358], [6.726, 9.77, 11.23], [0.458, 9.596, 8.73], [3.5, 6.407, 6.311], [5.001, 5.381, 11.261], [6.832, 5.11, 6.601], [0.654, 3.058, 7.783], [5.507, 4.121, 6.469], [6.851, 10.17, 9.647], [9.351, 8.642, 11.043], [8.141, 5.434, 9.034], [6.113, 8.684, 7.744], [1.325, 0.47, 11.85], [4.301, 3.055, 9.226], [7.828, 5.904, 10.525], [4.323, 5.068, 5.854], [0.264, 8.59, 11.844], [1.584, 9.44, 11.395], [3.378, 4.121, 14.284], [5.189, 3.599, 7.977], [1.282, 2.058, 8.821], [5.562, 2.706, 5.597], [6.216, 6.069, 10.444], [8.28, 10.356, 7.327], [6.0, 0.443, 12.045], [6.818, 10.139, 8.01], [4.544, 0.043, 5.208], [0.775, 1.991, 11.8], [3.1, 2.677, 13.523], [5.777, 8.521, 11.689], [9.619, 9.26, 9.563], [5.759, 1.071, 5.761], [3.595, 9.379, 7.358], [3.974, 6.579, 11.614], [4.997, 1.824, 10.014], [9.48, 6.137, 6.981], [1.784, 2.928, 12.642], [8.721, 3.647, 7.331], [3.735, 7.748, 5.349], [1.669, 9.296, 9.774], [0.486, 8.895, 5.724], [0.729, 2.454, 10.274], [8.681, 7.213, 10.83], [1.92, 6.02, 6.529], [4.563, 8.34, 8.162], [6.77, 2.821, 11.583], [1.916, 9.595, 5.279], [4.234, 4.275, 10.339], [0.292, 7.362, 5.155], [4.255, 8.141, 11.273], [5.484, 1.864, 11.551], [8.717, 0.44, 5.856], [3.476, 9.358, 5.73], [0.119, 4.393, 5.572], [10.071, 3.192, 6.566], [7.139, 4.02, 12.597], [9.642, 1.796, 5.854], [0.574, 0.648, 8.354], [3.021, 8.951, 11.97], [9.794, 2.231, 12.43], [4.29, 2.33, 12.518], [8.234, 5.179, 7.468], [8.234, 9.553, 11.783], [5.866, 0.78, 7.357], [6.25, 6.038, 23.226], [8.165, 2.565, 19.489], [4.502, 7.152, 22.935], [6.36, 6.9, 19.328], [6.249, 4.665, 24.698], [2.608, 6.916, 19.112], [1.003, 3.375, 24.326], [4.468, 5.976, 19.178], [2.752, 4.666, 24.697], [6.086, 8.461, 20.659], [8.002, 8.625, 24.322], [4.49, 4.443, 20.59], [1.004, 9.88, 22.739], [4.196, 9.746, 15.983], [8.06, 4.22, 20.672], [7.425, 10.583, 18.898], [2.75, 6.038, 23.224], [2.751, 9.915, 24.698], [9.752, 0.792, 23.222], [9.751, 4.668, 24.699], [2.752, 2.225, 24.753], [6.252, 7.475, 24.751], [0.969, 9.618, 20.567], [1.003, 4.629, 22.742], [8.177, 0.156, 17.064], [9.743, 5.724, 21.116], [9.572, 1.418, 17.897], [6.216, 3.284, 20.854], [5.524, 2.021, 14.907], [8.0, 4.63, 22.743], [8.002, 3.374, 24.326], [9.742, 8.506, 20.966], [9.752, 2.226, 24.75], [2.751, 7.474, 24.748], [4.502, 1.903, 22.936], [9.752, 7.478, 24.75], [6.511, 1.909, 17.284], [2.762, 3.242, 20.854], [8.049, 8.091, 19.173], [8.0, 9.879, 22.738], [0.94, 2.955, 19.073], [9.656, 0.543, 20.829], [4.494, 0.508, 19.191], [2.777, 0.5, 21.112], [8.001, 7.154, 22.934], [2.87, 8.515, 20.344], [6.305, 5.765, 21.042], [6.196, 1.814, 19.399], [0.449, 7.689, 14.998], [6.273, 0.522, 21.111], [2.812, 1.786, 19.404], [6.251, 0.789, 23.225], [4.499, 3.047, 19.066], [0.986, 5.735, 19.174], [9.751, 9.918, 24.692], [1.003, 8.625, 24.322], [4.501, 9.876, 22.741], [1.003, 1.906, 22.935], [7.928, 9.574, 20.596], [1.052, 4.375, 20.662], [4.502, 4.627, 22.74], [6.252, 2.225, 24.752], [6.252, 9.916, 24.697], [4.502, 8.622, 24.324], [2.726, 5.789, 21.055], [8.001, 1.906, 22.934], [2.751, 0.789, 23.226], [9.73, 6.992, 19.521], [1.001, 7.155, 22.933], [4.496, 9.716, 20.674], [9.75, 6.04, 23.226], [4.502, 3.374, 24.324], [9.891, 3.191, 20.932], [2.83, 1.428, 14.54], [-0.01, 3.392, 15.051], [2.936, 1.445, 17.253], [7.696, 3.431, 13.997], [5.657, 4.341, 15.94], [9.796, 6.716, 17.284], [1.064, 0.583, 19.262], [1.563, 9.876, 16.265], [5.696, 4.848, 12.667], [5.261, 8.442, 16.532], [4.594, 6.978, 15.479], [4.913, 8.329, 18.162], [10.031, 1.883, 19.459], [9.54, 2.185, 14.311], [2.865, 0.42, 15.983], [6.628, 6.686, 17.2], [2.172, 7.406, 17.134], [8.094, 4.132, 16.632], [8.195, 5.89, 16.625], [0.754, 8.291, 18.968], [6.717, 9.238, 16.328], [3.196, 4.953, 16.971], [8.112, 1.469, 15.447], [10.433, 0.744, 14.578], [4.155, 5.187, 15.59], [6.687, 2.689, 15.747], [0.587, 8.206, 16.599], [9.585, 9.317, 16.896], [8.066, 5.553, 19.094]]}, "notes_on_the_results": {"note": "This is one small cell. Its step scatters from cell to cell by 0.6 to 1.2 V, depending on the layer, so only the mean of many is a prediction. A state's shares are as the DFT code divides it among the atoms, and another division would give other shares. In 26 of the 107 cells in the mean, cutting 3 bonds or fewer would part the two films. The other 81 have a mean shift of −0.27 ± 0.08 V."}, "run_times": ["melt and quench of 2 cells with the learned potential PET-MAD, 64 runs (174 atoms): 2,150 to 5,982 s each on 4 vCPUs (AMD EPYC, Intel Xeon).", "r²SCAN relaxation, 128 runs (174 atoms): 134 to 1,128 s each on 16 vCPUs (AMD EPYC, Intel Xeon).", "HSE06 single point (174 atoms): 727 s on 16 vCPUs (AMD EPYC)."]}